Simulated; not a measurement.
{"formula": "Ca2MnPt3Si4", "space_group": "P-4m2", "property": "magnetic ground state among collinear orders", "method": {"name": "r²SCAN", "program": "dft", "known_error": "On metals of V to Ni other than oxides and halides in our tests, it told rightly whether a magnet has a net moment or is an antiferromagnet in 82 of 96, made strong magnets' net moments 14% too large on average, and gave moments to 13 of 22 that have no magnetic order. Its competing phases and elements may have used any of our builds. Put on one zero, their energies agreed within 0.13 meV per atom in nine of ten, but about one magnetic run in fifty ended in another state."}, "notes": ["The moments are spins alone, and a site's is that within a sphere whose radius is about 0.4 of its atom's shortest bond.", "A label such as Si3 counts that element's sites, in the structure's order.", "The values with spin–orbit coupling rest on a further run, with no atom moved and the spins started along c. All the others leave it out.", "Plain r²SCAN's moments in the antiferromagnetic metals that we tested were about right where the measured ones are large, but 1 to 2 μB too high where those are about 2 μB or less. Plain r²SCAN also gives moments, small or large, to many metals that have no magnetic order."], "caution": "Some of these results are doubtful; see the notes after them.", "structure": {"cell": {"a": 4.114, "c": 10.244}, "sites": [["Ca", "2g", 0, 0.5, 0.2511], ["Mn", "1a", 0, 0, 0], ["Pt", "1b", 0.5, 0.5, 0], ["Pt", "2g", 0, 0.5, 0.6251], ["Si", "1c", 0.5, 0.5, 0.5], ["Si", "1d", 0, 0, 0.5], ["Si", "2g", 0, 0.5, 0.863]], "relaxed_in": "r²SCAN", "starting_structure": "a calculated one from the Alexandria database"}, "values": {"magnetic_order": "antiferromagnetic", "kind_of_order_is_decided_in_this_method": true, "net_moment_μB_per_formula_unit": 0.0, "site_moments_μB": {"Mn": [3.41, -3.41], "Si3": [0.1, -0.1, 0.0]}, "with_spin_orbit": {"sizes_of_spin_moments_μB": {"Mn": 3.41}}, "without_it_on_the_same_k_points": {"sizes_of_spin_moments_μB": {"Mn": 3.41}}, "list_of_orders": [{"order": "the ground state's order (spins opposed in half of the Mn–Mn pairs at 4.14 Å and all at 10.15 Å)", "energy_meV_per_magnetic_atom": -7.8}, {"order": "spins opposed in none of the Mn–Mn pairs at 4.14 Å and all at 10.15 Å", "energy_meV_per_magnetic_atom": -2.9}, {"order": "spins opposed in 1/4 of the Mn–Mn pairs at 4.14 Å and none at 10.15 Å", "energy_meV_per_magnetic_atom": -2.0}, {"order": "spins opposed in half of the Mn–Mn pairs at 4.14 Å and none at 10.15 Å", "energy_meV_per_magnetic_atom": -1.9}, {"order": "parallel spins", "energy_meV_per_magnetic_atom": 0}, {"order": "spins opposed in all of the Mn–Mn pairs at 4.14 Å and none at 10.15 Å", "energy_meV_per_magnetic_atom": 98}]}, "ground_state": {"method": "r²SCAN", "program": "dft", "energy_above_hull_meV_per_atom": 0}, "notes_on_the_results": {"notes": ["By their coarse meshes of k-points, the list's energies can be several meV off.", "Spins are opposed in half of the Mn–Mn pairs at 4.11 Å and in all at 5.82 Å. The spins form alternating (101) layers, 3.8 Å apart.", "This is the lowest state found from nine collinear starts. The list's distances and energies, per Mn, are from rougher runs with fewer k-points, on the structure relaxed from parallel spins. With the two compared states relaxed and with the full k-points, this state lies 12.6 meV per Mn below parallel spins. The list leaves out further states, from −1.0 up.", "In its magnetic order, a distortion shifts atoms by up to 0.01 Å, which is averaged out in the structure that is given."]}}